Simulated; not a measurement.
{"formula": "Pd6ZnIn", "space_group": "P4/mmm", "property": "orbital make-up of the electronic states", "method": {"name": "r²SCAN, with Löwdin's projections of the states", "program": "our DFT code", "known_error": "In our tests on 61 crystals, our DFT code and VASP agreed within 0.05 eV on a centre and 1 point on a share nine times in ten, but another choice of orbitals often changes a share by 10 to 60% of itself, and typically moves a centre by 0.1 eV, or by 0.3 for an early metal's d and 0.7 for a metal's p."}, "notes": ["Our DFT code projects the states on free atoms' orbitals, made orthogonal by Löwdin's method, and our own script averages over energy, so counts and shares are approximate.", "A shell's centre is the mean energy of the middle 80% of its filled states, over all its element's atoms, and its marks are the means around their 10% and 90% points. Its count includes its share of the bonds, so a formally empty shell has one too.", "In our tests against measurement (in arXiv:1505.05245 and arXiv:2007.11150), r²SCAN put the d states of Zn and Cd 1.6 to 3.2 eV too high.", "Energies are from the Fermi level, and states are counted down to −12 eV, or −17 for Zn 3d, In 5s and In 5p. A shell may have gaps between its marks, so its centre is a mean and needn't be a level. Weight in a distant band can pull a mark far out, and the centre too.", "Densities of states are of both spins, and are converged to about 5%, except beside narrow peaks and in dips. Those at the Fermi level are averaged over about 0.1 eV, so beside a steep edge they take in its tail.", "The rest of the states lies in shells that aren't named, such as most elements' outer s, or in no orbital, as between the atoms. Most metals' empty p shells aren't projected on, so their neighbours' counts and shares take in part of that weight.", "These states are calculated without spin–orbit coupling, which would split In 5p."], "values": {"filled_shells": {"Pd 4d": {"electrons_per_atom": 9.4, "centre_eV": -2.53, "lower_mark_eV": -4.4, "upper_mark_eV": -0.7}, "Zn 3d": {"electrons_per_atom": 10.0, "centre_eV": -6.92, "lower_mark_eV": -7.0, "upper_mark_eV": -6.4}, "In 5s": {"electrons_per_atom": 1.1, "centre_eV": -6.18, "lower_mark_eV": -7.9, "upper_mark_eV": -0.8}, "In 5p": {"electrons_per_atom": 2.0, "centre_eV": -3.63, "lower_mark_eV": -5.7, "upper_mark_eV": -1.1}}, "states_at_the_fermi_level_per_eV_per_atom": 0.9, "mean_states_per_eV_per_atom_in_ranges_from_the_fermi_level": {"−1.5 to 0 eV": 1.4, "−0.3 to 0 eV": 1.13, "0 to 0.3 eV": 0.61, "0 to 1.5 eV": 0.29}, "shares_at_the_fermi_level_percent": {"Pd 4d": 79, "In 5s": 3, "In 5p": 2, "the rest": 16}, "states_at_the_fermi_level_per_eV_per_atom_of_its_element": {"Pd 4d": 0.94, "Zn 3d": 0.019, "In 5s": 0.22, "In 5p": 0.14}}, "structure": {"cell": {"a": 5.615, "c": 3.876}, "sites": [["Pd", "2e", 0, 0.5, 0.5], ["Pd", "4j", 0.2448, 0.2448, 0], ["Zn", "1b", 0, 0, 0.5], ["In", "1d", 0.5, 0.5, 0.5]], "relaxed_in": "r²SCAN", "starting_structure": "a calculated one from the Alexandria database"}, "ground_state": {"method": "r²SCAN", "program": "our DFT code", "energy_above_hull_meV_per_atom": 56, "magnetic_order": "none"}, "notes_on_the_results": {"notes": ["Within 1.5 eV of the Fermi level the density of states, per eV and atom and averaged over about 0.1 eV, is highest (2.74) at −1.45 eV. It stays above half of that from −1.93 to −0.83 eV, which reaches beyond those 1.5 eV. Within 1.5 eV of the Fermi level it is lowest (0.16) at +1.00 eV."]}, "run_times": {"this_property": ["Our DFT code, r²SCAN single point with density of states (8 atoms, 441 k-points, 2,448-point k-mesh for the density of states): 12 s on 16 vCPUs (AMD EPYC)."]}}